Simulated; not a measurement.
{"step": "CH2CCCCH* → CHCCCCH* + H*", "face": "Mo(110)", "about": "Part of a network of reactions for the thermal atomic layer deposition of Mo on itself. The slab was cut from the crystal at rev-vdW-DF2's lattice (a = 3.149 Å), and is 6.7 Å thick, with its lowest 50% of atoms held. In rev-vdW-DF2's tests of this slab with Cl, CO and an adatom, a finer k-mesh than the energies' moved an energy of adsorption by up to 0.03 eV (1.5%), a wider cell (where the site was the same) by 0.02 eV (0.8%), and more held layers by 0.02 eV (0.9%), where the percentages are of those energies' mean size. ", "method": "Plane-wave PAW DFT in our DFT code. rev-vdW-DF2 made the structures and vibrations, from starts that learned potentials proposed, and r²SCAN+rVV10, optB88-vdW and RPBE are single points on those structures. optB88-vdW is close kin to rev-vdW-DF2, so their agreement shows little, and RPBE has no dispersion, so it binds large fragments too weakly. A star marks what is adsorbed. Each fragment is alone in its cell on a clean face, where a film that grows is crowded and rough. Energies are electronic, with no zero-point energy unless they say so. The slab is Mo64, with its lowest 32 atoms held, in a cell of 1.12 nm² by 22.5 Å, with a dipole correction. Its k-mesh is 2×2 shifted for structures and 3×3 for energies, which are extrapolated from a Gaussian smearing of 0.2 eV. Each energy had a search for lower electronic states. rev-vdW-DF2's also tested for a magnet, and the other methods have spin only where it found one. Wavenumbers are with the slab held still, so by the reduced mass the stretch of a bond to one of its atoms is too low, by up to about half where that atom is much the lighter. Reactants and products are each at their lowest found, and apart, from runs that aren't among those timed here. Atoms count as bonded within 1.22 times the sum of their covalent radii plus 0.1 Å, and hollows of different stacking aren't told apart.", "search": "The learned potential PET-MAD began 18 scans and 40 guesses with the bonds half made, and refined the lowest, which it also tried at 24 other places. Another learned potential climbed from 32 copies of the lowest tops. DFT tried 1 of the lowest paths, and a lower one may exist. Moves between sites and conformers are taken to be faster than the step. One calculator jumped between all these structures, which is the likely cause of any warning on its trajectory's energy.", "known_errors": ["Against 15 barriers of small molecules on Ru, Rh, Ir and NiAl, derived from measurements (three are those of functionals that match molecular beams, one of them RPBE), the mean absolute error was 0.41 eV (46% of the mean size) in rev-vdW-DF2, 0.50 (55%) in r²SCAN+rVV10, 0.35 (39%) in optB88-vdW and 0.16 (18%) in RPBE. On average rev-vdW-DF2 put the 7 from the gas 0.56 eV (77%) too low, the 5 splittings on the surface 0.29 eV (31%) too low and the 3 recombinations 0.28 eV (22%) too high. In rev-vdW-DF2, 29 differences between them of over 0.2 eV (0.87 on average) were 58% off, and 86% had the right sign. So rev-vdW-DF2 missed our pass mark (0.2 eV and 25%, with differences under 50% off and 85% right in sign). RPBE met it. Trends between faces are barely tested. No measured case had a halogen, a precursor or a large ligand, or was on Mo or a silicide.", "A random 162 steps were searched again on PET-MAD alone, about three times as hard and from another seed. In rev-vdW-DF2 its top was over 0.1 eV lower (about 14% of a typical barrier) in 24, and that much higher in 11. Only 10 of the lower ones were converged saddles that lead to the products, and those were at most 0.5 eV lower.", "As a test of the program alone, VASP made r²SCAN+rVV10 single points on the same structures for 1099 steps of smaller fragments without spin. Its barriers differed from our DFT code's by a mean 0.004 eV (0.6% of their mean size), and by at most 0.03."], "outcome": "The top is a saddle that was converged on DFT's forces, with a negative curvature along its mode. DFT relaxations from its two sides gave the structures before and after it. Those could stop at 0.05 eV/Å, so either may be a shelf and no true minimum.", "top_above_the_reactants_eV": {"rev-vdW-DF2": 0.52, "r²SCAN+rVV10": 0.45, "optB88-vdW": 0.67, "RPBE": 0.69, "range": "0.24 eV, 41% of their mean size (0.22 eV without RPBE)"}, "reaction_energy_eV": {"rev-vdW-DF2": -0.5, "r²SCAN+rVV10": -0.64, "optB88-vdW": -0.39, "RPBE": -0.34, "range": "0.30 eV, 64% of their mean size (0.25 eV without RPBE)", "signs": "agree"}, "rates": {"about": "By transition-state theory, at kT/h over the highest in free energy of the top and the two sides, with no tunnelling, diffusion or count of equivalent paths. Where two fragments meet, a constant is per site, and is to be multiplied by both coverages. The adsorbate's atoms vibrate harmonically on a rigid slab, with imaginary modes and those under 50 cm⁻¹ raised to that, which understates the entropy of what is loosely bound.", "°C": [200, 300, 400], "forward": {"rev-vdW-DF2_zero_point_change_to_the_top_eV": -0.16, "rev-vdW-DF2_prefactor_over_the_top_at_300_°C_per_s": "2.8e+12", "log10_rate_constant_per_s": {"rev-vdW-DF2": [8.6, 9.3, 9.8], "r²SCAN+rVV10": [9.3, 9.9, 10.3], "optB88-vdW": [7.0, 8.0, 8.7], "RPBE": [6.8, 7.8, 8.5], "range": [2.5, 2.1, 1.8], "range_without_RPBE": [2.3, 1.9, 1.6]}}, "backward": {"rev-vdW-DF2_zero_point_change_to_the_top_eV": -0.03, "rev-vdW-DF2_prefactor_over_the_top_at_300_°C_per_s": "1.1e+13", "log10_rate_constant_per_s": {"rev-vdW-DF2": [2.5, 4.4, 5.7], "r²SCAN+rVV10": [1.7, 3.7, 5.2], "optB88-vdW": [2.1, 4.1, 5.4], "RPBE": [2.4, 4.3, 5.6], "range": [0.8, 0.7, 0.5], "range_without_RPBE": [0.8, 0.7, 0.5]}}}, "in_rev-vdW-DF2": {"apart": {"CH2CCCCH*": "C to 3 Mo (×4); C to 1 Mo", "CHCCCCH*": "C to 3 Mo (×5)", "H*": "H to 3 Mo"}, "along_the_path": {"before": {"eV_against_the_top_on_the_structures_mesh": -0.45, "parting_C6–H7_Å": 1.1, "bonded": "C to 3 Mo (×4); C to 1 Mo"}, "top": {"eV_against_the_top_on_the_structures_mesh": 0.0, "parting_C6–H7_Å": 1.46, "bonded": "C to 3 Mo (×5); H to 2 Mo"}, "after": {"eV_against_the_top_on_the_structures_mesh": -0.92, "parting_C6–H7_Å": 2.86, "bonded": "C to 3 Mo (×5); H to 3 Mo"}}, "at_the_top": {"bonds_to_the_slab_Å": {"C1–Mo(s)": [2.17, 2.3, 2.31], "C3–Mo(s)": [2.18, 2.22, 2.38], "C4–Mo(s)": [2.22, 2.26, 2.38], "C5–Mo(s)": [2.17, 2.18, 2.33], "C6–Mo(s)": [2.21, 2.31, 2.47], "H7–Mo(s)": [1.92, 2.15]}, "own_bonds_Å": {"C1–H2": 1.1, "C1–C3": 1.43, "C3–C4": 1.44, "C4–C5": 1.43, "C5–C6": 1.46, "C6–H8": 1.1}, "bader_charge_e": -2.5, "bader_charges_e": {"C1": -0.6, "H2": 0.07, "C3": -0.49, "C4": -0.42, "C5": -0.51, "C6": -0.48, "H7": -0.17, "H8": 0.09}, "work_function_eV": {"clean": 4.84, "with_it": 4.5}, "d_band_centre_of_the_bonded_atoms_when_clean_eV": -0.21, "largest_move_of_a_slab_atom_Å": 0.18, "wavenumbers_cm-1": "892i 225 289 303 335 389 420 439 466 491 545 573 668 701 771 830 955 970 1000 1186 1286 1350 2944 3012", "structure_Å": "C1 0.00 0.00 1.58; H2 -0.53 0.16 2.54; C3 1.08 -0.93 1.56; C4 1.10 -2.37 1.59; C5 2.28 -3.17 1.51; C6 3.62 -2.62 1.68; H7 4.74 -3.48 1.31; H8 4.00 -2.36 2.68; Mo(s) 1.55 0.90 0.12; Mo(s) -0.39 -1.70 0.09; Mo(s) -1.20 0.96 0.05; Mo(s) 2.55 -1.55 0.07; Mo(s) 0.73 -4.18 0.10; Mo(s) 3.49 -4.31 0.12; Mo(s) 5.22 -1.70 0.04; Mo(s) 6.23 -4.32 0.00"}}, "run_times": ["a search for a fragment's poses with the learned potential PET-MAD (72 atoms): 390 s on 16 vCPUs (AMD EPYC).", "a search for a step's saddles with the learned potential PET-MAD (72 atoms): 308 s on 16 vCPUs (AMD EPYC).", "rev-vdW-DF2 search for a saddle and its ends in our DFT code, with the learned potential PET-MAD choosing the steps (72 atoms): 445 s on 16 vCPUs (AMD EPYC).", "rev-vdW-DF2 relaxation of a slab in our DFT code (64 atoms): 29 s on 16 vCPUs (AMD EPYC).", "rev-vdW-DF2 single point on a slab in our DFT code, with a search for lower electronic states, 3 runs (64 to 72 atoms): 19 to 1,194 s each on 16 vCPUs (AMD EPYC, Intel Xeon).", "r²SCAN+rVV10 single point on a slab in our DFT code, with a search for lower electronic states, 2 runs (64 to 72 atoms): 123 to 242 s each on 16 vCPUs (AMD EPYC, Intel Xeon).", "optB88-vdW single point on a slab in our DFT code, with a search for lower electronic states, 2 runs (64 to 72 atoms): 37 to 162 s each on 16 vCPUs (AMD EPYC, Intel Xeon).", "RPBE single point on a slab in our DFT code, with a search for lower electronic states, 2 runs (64 to 72 atoms): 32 to 112 s each on 16 vCPUs (AMD EPYC, Intel Xeon).", "searches for saddles and their ends with a learned potential, and not DFT (72 atoms): 18 s on one shared H100.", "rev-vdW-DF2 force constants of an adsorbate by finite differences in our DFT code, 2 runs (72 atoms): 438 to 453 s each on 16 vCPUs (Intel Xeon)."]}